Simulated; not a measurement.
{"formula": "AgInGeSe4", "space_group": "I-4", "property": "infrared spectrum", "method": {"name": "r²SCAN+rVV10, from the harmonic vibrations at Γ and the Born charges, with the response to a field in r²SCAN", "program": "dft", "known_error": "In our tests of r²SCAN on 200 measured infrared and Raman lines of 41 crystals, half of the frequencies were within 1.6% and nine in ten within 7%, soft ones worst, but no intensity was compared with a measurement."}, "notes": ["By symmetry, the optical modes are 3A, seen in Raman spectra alone; and 5B + 5E, seen in both Raman and infrared spectra.", "Only a few kinds of bond are examined in naming a mode's motion, so it may also stretch others.", "The lines are at their harmonic, transverse frequencies. Stability away from Γ wasn't calculated. Intensities are areas, averaged over directions and for a mole of the formula as it's written. A relative one has the largest as 100, and is null where symmetry forbids the line. Brackets give the direction of the field that is absorbed. Only the main shares of the kinetic energy are given.", "The remaining notes are on the crystal's structure and ground state.", "r²SCAN+rVV10 puts Cu's and Ag's filled d levels too high, so such a compound's gap is typically 0.6 to 1.1 eV too narrow, and can close."], "caution": "Some of these results are doubtful; see the notes after them.", "structure": {"cell": {"a": 5.772, "c": 10.904}, "sites": [["Ag", "2a", 0, 0, 0], ["In", "2c", 0, 0.5, 0.25], ["Ge", "2b", 0, 0, 0.5], ["Se", "8g", 0.2012, 0.2572, 0.6324]], "relaxed_in": "r²SCAN+rVV10", "starting_structure": "a calculated one from the Materials Project"}, "values": {"infrared_active_lines": 10, "strongest_line_cm-1": 264, "its_intensity_km_per_mol": 318, "total_intensity_km_per_mol": 1067, "highest_polar_longitudinal_frequency_cm-1": 289, "lines": [{"frequency_cm-1": 46, "symmetry": "E (⊥ c)", "relative_intensity": 1, "raman_active": true, "kinetic_energy": "Ag 45%, Se 37%, In 18%"}, {"frequency_cm-1": 62, "symmetry": "B (∥ c)", "relative_intensity": 2, "raman_active": true, "kinetic_energy": "Ag 61%, Se 17%"}, {"frequency_cm-1": 97, "symmetry": "E (⊥ c)", "relative_intensity": 3, "raman_active": true, "kinetic_energy": "Se 50%, Ge 27%, In 20%"}, {"frequency_cm-1": 100, "symmetry": "B (∥ c)", "relative_intensity": 16, "raman_active": true, "kinetic_energy": "Se 47%, In 43%"}, {"frequency_cm-1": 132, "symmetry": "A", "relative_intensity": null, "raman_active": true, "kinetic_energy": "Se 100%"}, {"frequency_cm-1": 140, "symmetry": "E (⊥ c)", "relative_intensity": 28, "raman_active": true, "kinetic_energy": "Se 63%, Ag 34%"}, {"frequency_cm-1": 159, "symmetry": "B (∥ c)", "relative_intensity": 12, "raman_active": true, "kinetic_energy": "Se 71%, Ag 15%"}, {"frequency_cm-1": 172, "symmetry": "A", "relative_intensity": null, "raman_active": true, "kinetic_energy": "Se 100%"}, {"frequency_cm-1": 191, "symmetry": "B (∥ c)", "relative_intensity": 39, "raman_active": true, "kinetic_energy": "Se 76%, In 24%"}, {"frequency_cm-1": 203, "symmetry": "A", "relative_intensity": null, "raman_active": true, "kinetic_energy": "Se 100%"}, {"frequency_cm-1": 209, "symmetry": "E (⊥ c)", "relative_intensity": 83, "raman_active": true, "kinetic_energy": "Se 59%, In 41%"}, {"frequency_cm-1": 264, "symmetry": "E (⊥ c)", "relative_intensity": 100, "raman_active": true, "kinetic_energy": "Ge 60%, Se 39%", "motion": "stretches Ge–Se"}, {"frequency_cm-1": 277, "symmetry": "B (∥ c)", "relative_intensity": 51, "raman_active": true, "kinetic_energy": "Ge 62%, Se 38%", "motion": "stretches Ge–Se"}]}, "ground_state": {"method": "r²SCAN+rVV10", "program": "dft", "energy_above_hull_meV_per_atom": 0, "magnetic_order": "none"}, "notes_on_the_results": {"notes": ["The second strongest line, at 209 cm⁻¹, is 83% as strong as the strongest, so a small error could make them change places.", "The Born charges, as means over directions and each element's atoms, are 1.05 for Ag, 2.94 for In, 2.77 for Ge and −1.69 for Se. A line's dipole needn't follow from the mean Born charges, since their principal values run from −2.51 to −1.01 for Se."]}, "run_times": {"this_property": ["r²SCAN+rVV10 finite-difference Γ-point phonons with their ground state (7 atoms, 128 k-points): 49 s on 16 vCPUs (AMD EPYC).", "r²SCAN DFPT permittivity and Born charges with their ground state (7 atoms, 128 k-points, 432-point k-mesh for the density and further k-points of its own for the field's response): 40 s on 16 vCPUs (AMD EPYC).", "Together these used 24 vCPU-minutes."]}}